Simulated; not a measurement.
{"formula": "Ba5LaSi6", "space_group": "Pnma", "property": "Bader charges", "method": {"name": "r²SCAN, with Bader's analysis of the density", "program": "our DFT code", "known_error": "In our tests on over 100 crystals, our DFT code's and VASP's mean charges of an element differed by 0.01 e in the median, and by about 0.3 e at most, in perchlorates, where our DFT code's match a calculation with all the electrons."}, "notes": ["Sites are numbered by element in the order of the structure's list, and are given only where an element's atoms differ by 0.05 e or more.", "A Bader charge is not an oxidation state: in a salt it's usually smaller, and in an alloy it also counts how the atoms share the space.", "Our own script averages the atoms' charges, and gives any maximum of the density on a bond between two like atoms of a non-metal or metalloid to those atoms.", "Electrons between the atoms, as in an electride, count as an atom's unless the density has a maximum there.", "The remaining notes are on the crystal's structure and ground state.", "r²SCAN can give a metal moments that are too large, or that the real one lacks, and can choose the wrong order."], "caution": "The crystal's structure or ground state is in some doubt; see the notes after the results.", "structure": {"cell": {"a": 17.37, "b": 4.905, "c": 17.973}, "sites": [["Ba", "4c", 0.0287, 0.25, 0.0924], ["Ba", "4c", 0.1609, 0.25, 0.8693], ["Ba", "4c", 0.1733, 0.25, 0.2698], ["Ba", "4c", 0.4232, 0.25, 0.9413], ["Ba", "4c", 0.4299, 0.25, 0.1932], ["La", "4c", 0.2471, 0.25, 0.068], ["Si", "4c", 0.1359, 0.25, 0.5661], ["Si", "4c", 0.2142, 0.25, 0.679], ["Si", "4c", 0.2234, 0.25, 0.458], ["Si", "4c", 0.3468, 0.25, 0.6401], ["Si", "4c", 0.3552, 0.25, 0.5052], ["Si", "4c", 0.4554, 0.25, 0.7225]], "relaxed_in": "r²SCAN", "starting_structure": "a calculated one from the Materials Project"}, "values": {"mean_charges_e": {"Ba": 1.06, "La": 1.33, "Si": -1.1}, "charges_of_unlike_sites_e": {"Ba1": 1.11, "Ba2": 1.07, "Ba3": 1.12, "Ba4": 1.03, "Ba5": 0.96, "Si1": -1.1, "Si2": -1.06, "Si3": -1.11, "Si4": -0.84, "Si5": -1.1, "Si6": -1.43}, "mean_basin_volumes_Å3": {"Ba": 33.5, "La": 23.6, "Si": 31.9}}, "ground_state": {"method": "r²SCAN", "program": "our DFT code", "energy_above_hull_meV_per_atom": 3, "magnetic_order": "ferromagnetic", "kind_of_order_is_decided_in_this_method": false}, "notes_on_the_results": {"notes": ["The remaining notes are on the crystal's structure and ground state.", "The magnetic order is undecided, since a rougher run with opposed spins, which are slight within the atomic spheres, ended near or below parallel spins and wasn't followed up."]}, "run_times": {"this_property": ["Our DFT code, r²SCAN single point with Bader charges (48 atoms, 56 k-points, spin-polarised): 4.2 min on 16 vCPUs (AMD EPYC)."]}}